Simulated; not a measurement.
{"formula": "C12H12O3S", "space_group": "P-1", "property": "orbital make-up of the electronic states", "method": {"name": "r²SCAN+rVV10, with Löwdin's projections of the states", "program": "our DFT code", "known_error": "In our tests on 61 crystals, our DFT code and VASP agreed within 0.05 eV on a centre and 1 point on a share nine times in ten, but another choice of orbitals often changes a share by 10 to 60% of itself, and typically moves a centre by 0.1 eV, or by 0.3 for an early metal's d and 0.7 for a metal's p."}, "notes": ["Our DFT code projects the states on free atoms' orbitals, made orthogonal by Löwdin's method, and our own script averages over energy, so counts and shares are approximate.", "A shell's centre is the mean energy of the middle 80% of its filled states, over all its element's atoms, and its marks are the means around their 10% and 90% points. Its count includes its share of the bonds, so a formally empty shell has one too.", "Energies are from the valence-band top, and states are counted down to −12 eV. A shell may have gaps between its marks, so its centre is a mean and needn't be a level. Weight in a distant band can pull a mark far out, and the centre too.", "The shares of the highest filled and the lowest empty state are means over any states that are degenerate with them. Those within 0.3 eV can differ, since a flatter band nearby can outweigh that state.", "The rest of the states lies in shells that aren't named, such as most elements' outer s, or in no orbital, as between the atoms.", "The remaining notes are on the crystal's structure and ground state.", "In a crystal of molecules, the gap in r²SCAN+rVV10 was typically 35 to 45% narrower than by G₀W₀ in our tests."], "caution": "Some of these results are doubtful; see the notes after them.", "values": {"filled_shells": {"C 2p": {"electrons_per_atom": 2.7, "centre_eV": -5.35, "lower_mark_eV": -9.3, "upper_mark_eV": -1.5}, "H 1s": {"electrons_per_atom": 0.6, "centre_eV": -5.99, "lower_mark_eV": -10.5, "upper_mark_eV": -3.5}, "O 2p": {"electrons_per_atom": 4.5, "centre_eV": -5.39, "lower_mark_eV": -9.8, "upper_mark_eV": -2.4}, "S 3p": {"electrons_per_atom": 4.0, "centre_eV": -2.73, "lower_mark_eV": -6.6, "upper_mark_eV": -0.2}}, "shares_within_0.3_eV_of_the_valence_band_top_percent": {"C 2p": 56, "S 3p": 34, "H 1s": 5, "O 2p": 4, "the rest": 2}, "shares_within_0.3_eV_of_the_conduction_band_bottom_percent": {"C 2p": 81, "O 2p": 7, "H 1s": 5, "S 3p": 1, "the rest": 7}, "shares_of_the_highest_filled_state_percent": {"C 2p": 73, "S 3p": 19, "H 1s": 5, "O 2p": 2, "the rest": 2}, "shares_of_the_lowest_empty_state_percent": {"C 2p": 76, "O 2p": 11, "H 1s": 5, "the rest": 8}}, "structure": {"cell": {"a": 6.915, "b": 8.131, "c": 9.734, "alpha": 80.63, "beta": 85.13, "gamma": 85.72}, "sites": [["C", "2i", 0.1234, 0.2905, 0.4299], ["C", "2i", 0.1655, 0.2475, 0.1802], ["C", "2i", 0.1672, 0.1782, 0.321], ["C", "2i", 0.2052, 0.1423, 0.0803], ["C", "2i", 0.206, 0.0061, 0.3608], ["C", "2i", 0.2179, 0.163, 0.9301], ["C", "2i", 0.2447, 0.9712, 0.1244], ["C", "2i", 0.2439, 0.8987, 0.2626], ["C", "2i", 0.2654, 0.0082, 0.895], ["C", "2i", 0.2937, 0.3818, 0.4566], ["C", "2i", 0.3029, 0.9485, 0.7601], ["C", "2i", 0.3503, 0.4782, 0.842], ["H", "2i", 0.0066, 0.3842, 0.4021], ["H", "2i", 0.0768, 0.2179, 0.5307], ["H", "2i", 0.1293, 0.3801, 0.1497], ["H", "2i", 0.1816, 0.8797, 0.7387], ["H", "2i", 0.207, 0.9556, 0.471], ["H", "2i", 0.2698, 0.7654, 0.2934], ["H", "2i", 0.3234, 0.0543, 0.677], ["H", "2i", 0.3409, 0.5868, 0.7604], ["H", "2i", 0.3226, 0.5197, 0.9432], ["H", "2i", 0.4344, 0.8654, 0.7605], ["H", "2i", 0.4944, 0.4148, 0.8336], ["H", "2i", 0.4435, 0.6396, 0.4987], ["O", "2i", 0.28, 0.8894, 0.012], ["O", "2i", 0.2807, 0.5331, 0.4601], ["O", "2i", 0.4548, 0.2885, 0.4774], ["S", "2i", 0.1662, 0.3428, 0.8119]], "relaxed_in": "r²SCAN+rVV10", "starting_structure": "a measured one from the Crystallography Open Database"}, "ground_state": {"method": "r²SCAN+rVV10", "program": "our DFT code", "energy_above_hull_meV_per_atom": 165, "magnetic_order": "none"}, "notes_on_the_results": {"notes": ["What a shell has below the lowest energy that is counted, as in the 2s bands of N, O and F, is left out, so its count can be short. That limit may run through a band here, so the marks and centres of H 1s may depend on it.", "The remaining notes are on the crystal's structure and ground state.", "Its volume ends 5% smaller than in the measured structure from which it began. The calculation leaves out thermal and zero-point expansion."]}, "run_times": {"this_property": ["Our DFT code, r²SCAN+rVV10 single point with density of states (56 atoms, 36 k-points, 336-point k-mesh for the density of states): 1.7 min on 16 vCPUs (AMD EPYC)."]}}